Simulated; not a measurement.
{"material": "amorphous Zr₀.₇Al₀.₃O₁.₈₅ on 4H-SiC", "family": "amorphous insulators on GaN and silicon carbide", "design": {"channel": "4H-SiC", "host": "Zr", "guest": "Al", "share": 0.3, "nitrogen": 0}, "what": "one cell of amorphous Zr₀.₇Al₀.₃O₁.₈₅", "formula": "Al12Zr28O74", "method": "Quenched from the melt with the learned potential PET-MAD, which also gave the vibrations, and relaxed with its cell in r²SCAN (our DFT code). The gap with vibrations is from one snapshot, so its difference from the gap at rest is noisy. A gap is at Γ. It passes over one filled level for every 20 anions, and up to as many empty ones that are spread over fewer than ten atoms. The optical permittivity is from r²SCAN in VASP.", "check_against_measurements": {"summary": "Barriers for holes were compared with 18 photoemission values from three groups, mostly of simple oxides on GaN. A change of insulator within one group's values was 0.63 eV off, against 1.03 eV for predicting no change, but among the metal oxides alone it was hardly better than predicting no change. Barriers for electrons failed the same check (1.6 eV off, no better than no change), and oxynitrides, the interface's own dipole and the other properties are unchecked.", "properties": {"barrier for holes": {"bar": "missed, with an error in a change of 0.63 eV, where 0.5 was allowed and predicting no change gives 1.03", "least_change_taken_as_resolved": "0.65 eV"}}, "failed": {"barrier for electrons": "an error in a change of 1.63 eV, against a bar of 0.50 and 1.60 for predicting no change"}}, "known_limit": "Against 12 measured cases on GaN and SiC, ten of this method's conduction edges were within about 0.8 eV, as often high as low. MgO's was about 3 eV too low, and that of an oxide of Al and Ti 1.5 eV too high. So a change in the barrier for electrons between insulators was no better than predicting none.", "caveats": ["By our own rule, a cell is partly crystallised if its cations' strongest Bragg peak is over half a perfect crystal's. Glassy ones have 0.15 to 0.4 of it, and some lie between.", "The hybrid's gaps of these glasses can miss those of real films by about 2 eV either way. Silica's is 9.9 eV against a measured 8.9 (Afanas'ev and Stesmans, 2000), and MgO's barriers on GaN are 2.3 eV for holes and 0.1 for electrons, against a measured 1.2 and 2.8 (Supardan and colleagues, 2019)."], "quench_ps": 13.8, "partly_crystallised": false, "density_g_cm3": 4.796, "optical_permittivity_zz": 4.139, "gap_ev": {"r2scan": 4.426, "hse06": 5.537, "dielectric_dependent_pbe0": 6.225, "dielectric_dependent_pbe0_with_vibrations": 6.035}, "cations": {"Al": {"anions_around": 4.667, "median_bond_angstrom": 1.81}, "Zr": {"anions_around": 6.679, "median_bond_angstrom": 2.153}}, "largest_force_left_ev_angstrom": 0.03, "structure_from_learned_potential": {"lattice_angstrom": [[11.205, 0.0, 0.0], [0.0, 11.205, 0.0], [0.0, 0.0, 11.205]], "sites_fractional": [["O", 0.1973, 0.613, 0.7325], ["O", 0.9949, 0.917, 0.779], ["O", 0.2626, 0.8573, 0.7538], ["O", 0.3784, 0.3373, 0.0335], ["Zr", 0.7141, 0.7232, 0.8539], ["Zr", 0.8336, 0.3214, 0.0501], ["Al", 0.8951, 0.5436, 0.7518], ["Zr", 0.6986, 0.5931, 0.5856], ["O", 0.3391, 0.722, 0.5472], ["O", 0.5976, 0.8835, 0.7991], ["O", 0.1905, 0.187, 0.4385], ["Zr", 0.1054, 0.7558, 0.8087], ["O", 0.9206, 0.3975, 0.3783], ["O", 0.4222, 0.226, 0.4828], ["O", 0.4274, 0.4825, 0.3638], ["Zr", 0.0944, 0.2975, 0.3429], ["Al", 0.4658, 0.9119, 0.4175], ["O", 0.2389, 0.0368, 0.214], ["O", 0.476, 0.1772, 0.1851], ["Al", 0.4708, 0.7722, 0.9504], ["O", 0.3825, 0.703, 0.0587], ["Zr", 0.554, 0.0324, 0.8979], ["O", 0.9557, 0.1916, 0.9864], ["Zr", 0.7955, 0.2913, 0.4582], ["O", 0.3066, 0.9748, 0.4198], ["O", 0.0301, 0.9827, 0.5396], ["Zr", 0.3489, 0.1407, 0.3227], ["O", 0.7954, 0.9851, 0.5869], ["O", 0.2356, 0.0483, 0.6335], ["O", 0.2611, 0.2774, 0.2401], ["O", 0.158, 0.0687, 0.9561], ["O", 0.2057, 0.5006, 0.0716], ["O", 0.7424, 0.1091, 0.8545], ["Zr", 0.3235, 0.4365, 0.1899], ["O", 0.452, 0.9547, 0.5785], ["O", 0.0149, 0.4599, 0.8027], ["O", 0.4156, 0.9194, 0.9524], ["O", 0.3463, 0.4624, 0.7966], ["O", 0.2526, 0.2608, 0.6939], ["Zr", 0.9179, 0.8395, 0.629], ["Zr", 0.8824, 0.0165, 0.4163], ["Zr", 0.0924, 0.1511, 0.596], ["O", 0.3011, 0.4873, 0.5643], ["Zr", 0.6349, 0.0866, 0.2249], ["O", 0.051, 0.6195, 0.4331], ["O", 0.687, 0.2469, 0.1329], ["O", 0.1814, 0.4567, 0.3326], ["O", 0.7606, 0.2879, 0.6286], ["Zr", 0.3784, 0.6223, 0.7013], ["O", 0.7377, 0.5565, 0.7723], ["Zr", 0.3685, 0.2982, 0.8621], ["Zr", 0.8988, 0.0274, 0.885], ["Zr", 0.4015, 0.1293, 0.6427], ["O", 0.7754, 0.482, 0.1728], ["O", 0.9233, 0.699, 0.7629], ["O", 0.6167, 0.7672, 0.0083], ["O", 0.5773, 0.0923, 0.7075], ["Zr", 0.2279, 0.8776, 0.5701], ["Al", 0.4369, 0.7123, 0.2063], ["O", 0.7561, 0.3538, 0.9025], ["Zr", 0.1753, 0.4274, 0.7062], ["Zr", 0.6338, 0.5111, 0.2787], ["O", 0.7294, 0.9246, 0.2657], ["Al", 0.5283, 0.2888, 0.0839], ["O", 0.6053, 0.8384, 0.4552], ["O", 0.5423, 0.2273, 0.9296], ["O", 0.9575, 0.4548, 0.0473], ["Zr", 0.2411, 0.6062, 0.4217], ["O", 0.1806, 0.7914, 0.3954], ["O", 0.028, 0.6432, 0.1783], ["O", 0.1437, 0.8371, 0.1846], ["Zr", 0.7678, 0.8489, 0.0868], ["Al", 0.7203, 0.7775, 0.3501], ["O", 0.7968, 0.8783, 0.8982], ["O", 0.7222, 0.6264, 0.4142], ["Al", 0.2521, 0.8944, 0.2895], ["O", 0.9922, 0.9576, 0.2898], ["O", 0.5293, 0.5452, 0.6117], ["O", 0.8227, 0.678, 0.0016], ["O", 0.1672, 0.3345, 0.8992], ["Zr", 0.0709, 0.0438, 0.1375], ["Al", 0.0878, 0.1993, 0.8955], ["Zr", 0.6278, 0.9251, 0.6272], ["Al", 0.9832, 0.4919, 0.4869], ["Al", 0.2723, 0.9604, 0.8884], ["Zr", 0.1879, 0.6924, 0.0798], ["O", 0.5214, 0.4312, 0.1629], ["O", 0.6444, 0.4007, 0.4351], ["O", 0.1873, 0.833, 0.9561], ["O", 0.0844, 0.7757, 0.6163], ["Al", 0.0886, 0.4714, 0.9601], ["O", 0.8723, 0.5218, 0.593], ["O", 0.7524, 0.1455, 0.3622], ["Zr", 0.6682, 0.2571, 0.7759], ["O", 0.729, 0.7606, 0.6524], ["O", 0.4935, 0.684, 0.8225], ["O", 0.6412, 0.0013, 0.0614], ["O", 0.83, 0.7305, 0.225], ["O", 0.493, 0.2992, 0.7049], ["Al", 0.8854, 0.5912, 0.1195], ["O", 0.3718, 0.0985, 0.8319], ["O", 0.5835, 0.6814, 0.2466], ["O", 0.5156, 0.0463, 0.3531], ["O", 0.0222, 0.1956, 0.2133], ["Zr", 0.4599, 0.4002, 0.5154], ["O", 0.087, 0.6316, 0.9417], ["O", 0.3034, 0.6319, 0.2482], ["Zr", 0.0091, 0.7642, 0.3108], ["O", 0.872, 0.8196, 0.439], ["O", 0.9203, 0.9639, 0.0605], ["O", 0.4056, 0.8437, 0.28], ["O", 0.0765, 0.3828, 0.5574], ["O", 0.9523, 0.1841, 0.47], ["O", 0.016, 0.1588, 0.7623]]}, "structure_after_r2scan": {"lattice_angstrom": [[10.961, 0.031, 0.023], [0.031, 11.396, -0.082], [0.023, -0.082, 11.259]], "sites_fractional": [["O", 0.1968, 0.6118, 0.7288], ["O", 0.9958, 0.9166, 0.7768], ["O", 0.2633, 0.8589, 0.7546], ["O", 0.375, 0.3328, 0.0353], ["Zr", 0.7141, 0.7259, 0.8551], ["Zr", 0.8345, 0.3246, 0.0519], ["Al", 0.8961, 0.5471, 0.7513], ["Zr", 0.6992, 0.5967, 0.5862], ["O", 0.3444, 0.7184, 0.55], ["O", 0.5949, 0.8859, 0.8009], ["O", 0.1915, 0.1862, 0.4424], ["Zr", 0.106, 0.7551, 0.8073], ["O", 0.9182, 0.3972, 0.3785], ["O", 0.4255, 0.2248, 0.4836], ["O", 0.4295, 0.4853, 0.3675], ["Zr", 0.0958, 0.2994, 0.3504], ["Al", 0.4675, 0.9135, 0.4129], ["O", 0.2369, 0.0349, 0.2135], ["O", 0.476, 0.1779, 0.1865], ["Al", 0.4677, 0.779, 0.948], ["O", 0.3817, 0.7077, 0.0559], ["Zr", 0.5527, 0.0349, 0.8985], ["O", 0.9561, 0.191, 0.9927], ["Zr", 0.7962, 0.2889, 0.4584], ["O", 0.3037, 0.9747, 0.4175], ["O", 0.0289, 0.981, 0.5405], ["Zr", 0.3471, 0.1395, 0.3239], ["O", 0.7929, 0.9834, 0.586], ["O", 0.2359, 0.0455, 0.6347], ["O", 0.2594, 0.2763, 0.2438], ["O", 0.152, 0.0667, 0.9552], ["O", 0.2078, 0.5014, 0.0693], ["O", 0.7454, 0.1058, 0.8528], ["Zr", 0.321, 0.4347, 0.1902], ["O", 0.4496, 0.9559, 0.5748], ["O", 0.0159, 0.4606, 0.7996], ["O", 0.4123, 0.9243, 0.9542], ["O", 0.346, 0.46, 0.7963], ["O", 0.2489, 0.2601, 0.6907], ["Zr", 0.9192, 0.8403, 0.6273], ["Zr", 0.8808, 0.0144, 0.4169], ["Zr", 0.0907, 0.1457, 0.5989], ["O", 0.302, 0.4864, 0.5633], ["Zr", 0.6366, 0.0874, 0.2232], ["O", 0.0511, 0.6211, 0.4296], ["O", 0.6888, 0.2476, 0.1341], ["O", 0.1822, 0.4577, 0.3339], ["O", 0.76, 0.2882, 0.628], ["Zr", 0.3804, 0.6178, 0.7021], ["O", 0.7369, 0.5613, 0.7736], ["Zr", 0.3677, 0.2985, 0.8628], ["Zr", 0.9023, 0.0246, 0.8886], ["Zr", 0.401, 0.1308, 0.6427], ["O", 0.7737, 0.4844, 0.1725], ["O", 0.9239, 0.7003, 0.7617], ["O", 0.6144, 0.7728, 0.0094], ["O", 0.5771, 0.0903, 0.7074], ["Zr", 0.2335, 0.8759, 0.5696], ["Al", 0.4383, 0.7133, 0.2021], ["O", 0.7584, 0.3504, 0.9022], ["Zr", 0.1754, 0.4269, 0.7], ["Zr", 0.631, 0.5113, 0.2821], ["O", 0.728, 0.9238, 0.2649], ["Al", 0.5279, 0.2868, 0.0857], ["O", 0.6057, 0.8385, 0.4536], ["O", 0.5433, 0.2267, 0.9307], ["O", 0.9565, 0.4583, 0.0432], ["Zr", 0.248, 0.6066, 0.4195], ["O", 0.1857, 0.7893, 0.3957], ["O", 0.0283, 0.641, 0.1773], ["O", 0.1454, 0.8307, 0.1859], ["Zr", 0.7687, 0.85, 0.0876], ["Al", 0.7201, 0.7757, 0.3489], ["O", 0.7998, 0.8779, 0.9012], ["O", 0.7226, 0.6266, 0.4152], ["Al", 0.2506, 0.8942, 0.2883], ["O", 0.9963, 0.9598, 0.2917], ["O", 0.5317, 0.5382, 0.6149], ["O", 0.8228, 0.6803, 0.0023], ["O", 0.166, 0.332, 0.9002], ["Zr", 0.0657, 0.0531, 0.142], ["Al", 0.0864, 0.1993, 0.897], ["Zr", 0.625, 0.9235, 0.6286], ["Al", 0.9819, 0.4961, 0.4821], ["Al", 0.2668, 0.9601, 0.8895], ["Zr", 0.1875, 0.691, 0.0771], ["O", 0.5198, 0.4279, 0.1646], ["O", 0.6451, 0.4005, 0.4347], ["O", 0.1823, 0.833, 0.9557], ["O", 0.0877, 0.7758, 0.6147], ["Al", 0.0905, 0.4723, 0.9567], ["O", 0.8739, 0.5258, 0.5934], ["O", 0.7525, 0.1439, 0.3626], ["Zr", 0.6717, 0.2528, 0.7765], ["O", 0.727, 0.762, 0.6526], ["O", 0.4938, 0.687, 0.8226], ["O", 0.6421, 0.004, 0.0598], ["O", 0.8296, 0.7308, 0.2247], ["O", 0.4939, 0.2958, 0.7068], ["Al", 0.883, 0.5923, 0.1184], ["O", 0.3689, 0.1012, 0.8318], ["O", 0.5849, 0.679, 0.247], ["O", 0.5147, 0.045, 0.3498], ["O", 0.0155, 0.2008, 0.221], ["Zr", 0.463, 0.3965, 0.5147], ["O", 0.0899, 0.6299, 0.9373], ["O", 0.3079, 0.6285, 0.2454], ["Zr", 0.0114, 0.7621, 0.3096], ["O", 0.8725, 0.8203, 0.4364], ["O", 0.9192, 0.9674, 0.0651], ["O", 0.4069, 0.8428, 0.2776], ["O", 0.0768, 0.3875, 0.5502], ["O", 0.9523, 0.1825, 0.4735], ["O", 0.0137, 0.1566, 0.7652]]}, "run_times": ["r²SCAN and HSE06 on the channel's crystal in our DFT code (8 atoms): 8 s on 16 vCPUs (Intel Xeon).", "melt, quench and vibrations of the glass with PET-MAD, 6 runs (114 atoms): 1,701 to 1,749 s each on 4 vCPUs (AMD EPYC).", "r²SCAN relaxation of the glass in our DFT code, 6 runs (114 atoms): 88 to 669 s each on 16 vCPUs (AMD EPYC).", "levels of the glass in our DFT code, once with HSE06 and twice with dielectric-dependent PBE0, 6 runs (114 atoms): 209 to 320 s each on 16 vCPUs (AMD EPYC).", "melt and quench of the insulator on the channel with PET-MAD, 10 runs (277 atoms): 839 to 2,415 s each on 16 vCPUs (AMD EPYC, Intel Xeon).", "r²SCAN relaxation of the stack in our DFT code, 10 runs (373 atoms): 201 to 491 s each on 16 vCPUs (AMD EPYC, Intel Xeon)."]}